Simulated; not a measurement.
{"formula": "ScS", "space_group": "P6_3/mmc", "property": "Bader charges", "method": {"name": "r²SCAN, with Bader's analysis of the density", "program": "our DFT code", "known_error": "In our tests on over 100 crystals, our DFT code's and VASP's mean charges of an element differed by 0.01 e in the median, and by about 0.3 e at most, in perchlorates, where our DFT code's match a calculation with all the electrons."}, "notes": ["A Bader charge is not an oxidation state: in a salt it's usually smaller, and in an alloy it also counts how the atoms share the space.", "Our own script averages the atoms' charges, and gives any maximum of the density on a bond between two like atoms of a non-metal or metalloid to those atoms.", "Electrons between the atoms, as in an electride, count as an atom's unless the density has a maximum there."], "caution": "The crystal's structure or ground state is in some doubt; see the notes after the results.", "values": {"mean_charges_e": {"Sc": 1.58, "S": -1.58}, "mean_basin_volumes_Å3": {"Sc": 10.9, "S": 25.2}}, "structure": {"cell": {"a": 3.623, "c": 6.347}, "sites": [["Sc", "2a", 0, 0, 0], ["S", "2c", "1/3", "2/3", 0.25]], "relaxed_in": "r²SCAN", "starting_structure": "a calculated one from the Alexandria database"}, "ground_state": {"method": "r²SCAN", "program": "our DFT code", "energy_above_hull_meV_per_atom": 60, "magnetic_order": "none"}, "notes_on_the_results": {"notes": ["The remaining notes are on the crystal's structure and ground state.", "The crystal lies 60 meV per atom above another structure of this formula, one built by analogy with a form of ScTe, in space group P6_3/mmc too but with its atoms arranged differently.", "Another structure of this formula, one from the Materials Project in space group Fm-3m, lies 45 meV per atom below the crystal."]}, "run_times": {"this_property": ["Our DFT code, r²SCAN single point with Bader charges (4 atoms, 3,564 k-points): 10 s on 4 vCPUs (AMD EPYC)."]}}